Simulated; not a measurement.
{"formula": "SrTeSe2", "space_group": "Pm", "property": "effective masses", "method": {"name": "r²SCAN+rVV10 without spin–orbit coupling or phonons, as the bare bands' conductivity masses, averaged over each edge's carriers at 300 K", "program": "The DFT code and BoltzTraP2 26.3.1", "known_error": "In our tests against HSE06 with spin–orbit coupling, r²SCAN's mean masses were 8% off for the electrons of 12 semiconductors and 13% off for the holes of nine, which were mostly too light."}, "notes": ["A carrier's mass is the harmonic mean over directions.", "The distance to the next band is the least at one k-point, among the states within 0.1 eV of the edge.", "Spin–orbit coupling on its heavy atoms can change the masses markedly.", "Coordinates of k are in the reciprocal axes of the conventional cell.", "The remaining notes are on the crystal's structure and ground state.", "Without spin–orbit coupling, a narrow gap in r²SCAN+rVV10 of a compound of Sb, Te, Hg or Tl can be too wide as well as too narrow.", "With spin–orbit coupling a gap in r²SCAN+rVV10 is usually too narrow, so it needn't be nearer the real one than the gap without."], "values": {"electron_mass_mₑ": 0.29, "electron_masses_by_direction_mₑ": {"along b": 0.19, "normal to the ab plane": 0.26, "along a": 0.9}, "electron_density_of_states_mass_mₑ": 0.52, "effective_density_of_conduction_states_at_300_K_per_cm3": 9.4e+18, "conduction_bottom_at": "near k = (0.17, 0, 0.03)", "distance_to_the_next_conduction_band_eV": 0.25, "hole_mass_mₑ": 0.55, "hole_masses_by_direction_mₑ": {"at 17° from the normal to the ab plane": 0.4, "along b": 0.41, "at 17° from a": 1.8}, "hole_density_of_states_mass_mₑ": 1.0, "effective_density_of_valence_states_at_300_K_per_cm3": 2.6e+19, "valence_top_at": "near k = (0.34, 0, −0.19)", "distance_to_the_next_valence_band_eV": 0.95}, "structure": {"cell": {"a": 4.434, "b": 7.746, "c": 7.077, "beta": 92.34}, "sites": [["Sr", "1a", 0, 0, 0], ["Sr", "1b", 0.0126, 0.5, 0.3013], ["Te", "1a", 0.2559, 0, 0.4734], ["Te", "1b", 0.3258, 0.5, 0.8731], ["Se", "2c", -0.0094, 0.25, 0.6492], ["Se", "2c", 0.5133, 0.2546, 0.1405]], "relaxed_in": "r²SCAN+rVV10", "starting_structure": "a calculated one from the Alexandria database"}, "ground_state": {"method": "r²SCAN+rVV10", "program": "dft", "energy_above_hull_meV_per_atom": 56, "magnetic_order": "none"}, "run_times": {"this_property": ["r²SCAN+rVV10 single point with band energies, 6 runs (8 atoms, 90 k-points): from 12 s (bands at 73 k-points) to 31 s (bands at 320 k-points) on 16 vCPUs (AMD EPYC), summing to 2.0 min.", "r²SCAN+rVV10 single point with band energies (8 atoms, 90 k-points, bands at 1 k-point): 19 s on 4 vCPUs (AMD EPYC).", "BoltzTraP2, band interpolation and Boltzmann transport (8 atoms, 3 bands, 632 irreducible k-points): 32 s on 4 vCPUs (AMD EPYC).", "Together these used 36 vCPU-minutes."]}}